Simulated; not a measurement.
{"formula": "C9H14Cl4", "space_group": "P-1", "property": "Bader charges", "method": {"name": "r²SCAN+rVV10, with Bader's analysis of the density", "program": "our DFT code", "known_error": "In our tests on over 100 crystals, our DFT code's and VASP's mean charges of an element differed by 0.01 e in the median, and by about 0.3 e at most, in perchlorates, where our DFT code's match a calculation with all the electrons."}, "notes": ["Sites are numbered by element in the order of the structure's list, and are given only where an element's atoms differ by 0.05 e or more.", "A Bader charge is not an oxidation state: in a salt it's usually smaller, and in an alloy it also counts how the atoms share the space.", "Our own script averages the atoms' charges, and gives any maximum of the density on a bond between two like atoms of a non-metal or metalloid to those atoms.", "The remaining notes are on the crystal's structure and ground state.", "In a crystal of molecules, the gap in r²SCAN+rVV10 was typically 35 to 45% narrower than by G₀W₀ in our tests."], "structure": {"cell": {"a": 7.272, "b": 8.719, "c": 9.149, "alpha": 88.54, "beta": 77.6, "gamma": 72.06}, "sites": [["C", "2i", 0.0472, 0.3575, 0.1704], ["C", "2i", 0.0773, 0.4826, 0.2694], ["C", "2i", 0.1322, 0.1785, 0.1984], ["C", "2i", 0.294, 0.4827, 0.2464], ["C", "2i", 0.3062, 0.655, 0.2313], ["C", "2i", 0.3587, 0.1112, 0.1736], ["C", "2i", 0.3593, 0.2432, 0.4245], ["C", "2i", 0.4003, 0.3978, 0.3685], ["C", "2i", 0.4337, 0.0967, 0.3175], ["H", "2i", 0.0148, 0.3988, 0.7555], ["H", "2i", 0.02, 0.4664, 0.3874], ["H", "2i", 0.0629, 0.152, 0.3107], ["H", "2i", 0.0851, 0.1116, 0.1218], ["H", "2i", 0.1125, 0.6164, 0.8182], ["H", "2i", 0.1056, 0.3778, 0.0532], ["H", "2i", 0.2005, 0.2641, 0.4659], ["H", "2i", 0.3553, 0.4819, 0.4658], ["H", "2i", 0.3761, 0.4249, 0.1368], ["H", "2i", 0.3987, -0.0033, 0.379], ["H", "2i", 0.4091, -0.0095, 0.1206], ["H", "2i", 0.4289, 0.1839, 0.0955], ["H", "2i", 0.4236, 0.2105, 0.5226], ["H", "2i", 0.4401, 0.6273, 0.6709], ["Cl", "2i", 0.168, 0.7798, 0.3959], ["Cl", "2i", 0.2137, 0.746, 0.0734], ["Cl", "2i", 0.2947, 0.9702, 0.7314], ["Cl", "2i", 0.4419, 0.3435, 0.7978]], "relaxed_in": "r²SCAN+rVV10", "starting_structure": "a measured one from the Crystallography Open Database"}, "values": {"mean_charges_e": {"C": 0.07, "H": 0.02, "Cl": -0.23}, "charges_of_unlike_sites_e": {"C1": 0.03, "C2": 0.01, "C3": 0.02, "C4": 0.06, "C5": 0.36, "C6": 0.03, "C7": 0.03, "C8": 0.01, "C9": 0.11, "H1": 0.02, "H2": 0.0, "H3": 0.0, "H4": 0.02, "H5": 0.01, "H6": 0.0, "H7": 0.02, "H8": 0.02, "H9": 0.04, "H10": 0.06, "H11": 0.03, "H12": 0.01, "H13": 0.03, "H14": 0.03, "Cl1": -0.2, "Cl2": -0.19, "Cl3": -0.34, "Cl4": -0.21}, "mean_basin_volumes_Å3": {"C": 7.6, "H": 6.1, "Cl": 28.7}}, "ground_state": {"method": "r²SCAN+rVV10", "program": "our DFT code", "energy_above_hull_meV_per_atom": 100, "magnetic_order": "none"}, "notes_on_the_results": {"notes": ["The remaining notes are on the crystal's structure and ground state.", "Its volume ends 5% smaller than in the measured structure from which it began. The calculation leaves out thermal and zero-point expansion."]}, "run_times": {"this_property": ["Our DFT code, r²SCAN+rVV10 single point with Bader charges (54 atoms, 80 k-points): 34 s on 16 vCPUs (AMD EPYC)."]}}